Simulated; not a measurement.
{"formula": "NaRhBi", "space_group": "P4/nmm", "property": "relaxed structure and formation energy", "method": {"name": "r²SCAN", "program": "dft", "known_error": "On compounds other than oxides and halides in our tests, it missed measured formation enthalpies by 0.06 eV per atom and volumes by 1.6% on average. Its competing phases and elements may have used any of our builds. Put on one zero, their energies agreed within 0.13 meV per atom in nine of ten, but about one magnetic run in fifty ended in another state."}, "notes": ["A learned potential took the relaxation's first steps, and DFT finished it. No distortion of lower symmetry was looked for, except any that an order of spins or orbitals brings, so the crystal may be unstable against one.", "The values with spin–orbit coupling rest on a further run, with no atom moved. All the others leave it out. In our tests on four compounds of Pb, formation energies lay 0.12 eV per atom below measured enthalpies on average without the coupling, and 0.03 below with it.", "The hull is built from a list of measured and predicted phases of these elements, in the same method. Most of those were relaxed by a learned potential and then loosely by DFT, which in a few left the potential's cell as it was.", "In our tests the cohesive energies of 22 transition metals missed by 0.4 eV per atom on average, and a compound carries its elements' errors in proportion.", "Without spin–orbit coupling, which lowers free atoms of Tl, Pb, Bi and Po, the cohesive energy is too high.", "The states at the Fermi level are averaged over about 0.1 eV.", "The formation energy is relative to bcc Na, fcc Rh and rhombohedral Bi.", "Our list of phases has no other structure of this formula, so none was compared."], "values": {"formation_energy_eV_per_atom": -0.287, "energy_above_hull_meV_per_atom": 25, "cohesive_energy_eV_per_atom": 3.22, "band_gap_eV": 0.0, "states_at_fermi_level_per_eV_per_atom": 0.75, "unenhanced_sommerfeld_coefficient_mJ_per_K2_per_mol_of_atoms": 1.76, "density_g_per_cm3": 8.01, "volume_Å3_per_atom": 23.13, "magnetic_order": "none", "formation_energy_with_spin_orbit_eV_per_atom": -0.255, "band_gap_with_spin_orbit_eV": 0.0, "states_at_fermi_level_with_spin_orbit_per_eV_per_atom": 0.7, "dimensions_of_bonding": 3, "is_polar": false, "nearest_neighbours_Å": {"Rh–Bi": 2.71, "Na–Bi": 3.16}, "neighbours": {"Na": "5 Bi (4 at 3.16 and 1 at 3.37 Å), 4 Rh at 3.20 Å and 4 Na at 4.05 Å [1 more Bi at 3.98 Å]", "Rh": "4 Bi at 2.71 Å, 4 Rh at 3.07 Å and 4 Na at 3.20 Å", "Bi": "4 Rh at 2.71 Å and 5 Na (4 at 3.16 and 1 at 3.37 Å) [1 more Na at 3.98 Å]"}, "lowest_mixture_of_other_formulas": [{"formula": "Na3Bi", "space_group": "P6_3/mmc", "share_of_atoms": 0.444, "formation_energy_eV_per_atom": -0.51, "structure_is_from": "the Materials Project"}, {"formula": "RhBi", "space_group": "P6_3/mmc", "share_of_atoms": 0.444, "formation_energy_eV_per_atom": -0.192, "structure_is_from": "the Materials Project"}, {"formula": "Rh", "share_of_atoms": 0.111}], "energy_above_that_mixture_meV_per_atom": 25}, "structure": {"origin_choice": 2, "cell": {"a": 4.347, "c": 7.344}, "sites": [["Na", "2c", 0.25, 0.25, 0.3206], ["Rh", "2a", 0.75, 0.25, 0], ["Bi", "2c", 0.25, 0.25, 0.7791]], "relaxed_in": "r²SCAN", "before_relaxation": {"source": "a calculated one from the Alexandria database", "space_group": "P4/nmm", "origin_choice": 2, "cell": {"a": 4.388, "c": 7.405}, "sites": [["Na", "2c", 0.25, 0.25, 0.3212], ["Rh", "2a", 0.75, 0.25, 0], ["Bi", "2c", 0.25, 0.25, 0.7786]]}}, "notes_on_the_results": {"notes": ["The relaxed crystal is itself among the listed phases, one from Alexandria.", "No lower state came from starting with parallel or opposed spins."]}, "run_times": {"relaxation_and_ground_state": ["The learned potential PET-MAD, first guess at the structure, which DFT may not use (6 atoms): 10 s on 4 vCPUs (Intel Xeon).", "r²SCAN single point, 12 runs: from 6 s (6 atoms, 216 k-points, spin-polarised, light settings) to 30 s (12 atoms, 128 k-points, spin-polarised, light settings) on 4 vCPUs, summing to 2.5 min.", "r²SCAN relaxation (6 atoms, 294 k-points, 5 steps): 9 s on 4 vCPUs (AMD EPYC 9R45).", "r²SCAN single point with band energies (6 atoms, 384 k-points, bands at 165 k-points): 9 s on 4 vCPUs (Intel Xeon 6975P-C).", "r²SCAN single point with density of states (6 atoms, 128 k-points, 1,024-point k-mesh for the density of states): 7 s on 4 vCPUs (AMD EPYC 9R45).", "r²SCAN+SOC single point with density of states (6 atoms, 128 k-points, 1,024-point k-mesh for the density of states): 25 s on 4 vCPUs (Intel Xeon 6975P-C).", "Together these used 14 vCPU-minutes."]}}